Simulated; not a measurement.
{"formula": "Li3VO4·8H2O", "space_group": "P1", "property": "Seebeck coefficient against doping and temperature", "of": {"carriers": "holes"}, "method": {"name": "Boltzmann equation at a constant relaxation time, on r²SCAN's bands with spin–orbit coupling and without rVV10", "program": "The DFT code and BoltzTraP2 26.3.1", "known_error": "In our only tests with gaps over 1 eV in r²SCAN, on three oxides and TiCoSb, whose gaps reach 2.2 eV, it fell short of all 14 measured coefficients, typically by a third."}, "notes": ["BoltzTraP2 interpolated the bands from 74 k-points that symmetry leaves distinct, and misses further points near the edges by about 1 meV.", "Each mass is that of one parabolic band with as many holes and the same conductivity or Seebeck coefficient.", "The values without an axis are for grains of all orientations side by side. In so low a symmetry the axes are the conductivity's principal ones, which are found anew at each doping and temperature.", "While one sign of carrier conducts, the coefficient depends on how the relaxation time changes with energy, and not on its length. The second set of values has scattering in proportion to the density of states, which in doped crystals missed measurements by more, nearly always falling short, and sometimes had the wrong sign.", "Doping only moves the Fermi level in the static crystal's bands, which is crude at 10²¹ per cm³. Phonon drag and polarons are left out, and whether the crystal can be so doped or so heated isn't calculated.", "The remaining notes are on the crystal's structure and ground state.", "In a chromate or an alkali metal's vanadate, the gap in r²SCAN+rVV10 can be too wide, as four were by 15 to 23% in our tests."], "caution": "Some of these results are doubtful; see the notes after them.", "structure": {"cell": {"a": 5.859, "b": 6.448, "c": 7.229, "alpha": 88.92, "beta": 89.54, "gamma": 88.95}, "sites": [["Li", "1a", 0, 0, 0], ["Li", "1a", 0.0929, 0.6165, 0.4833], ["Li", "1a", 0.5005, 0.1096, 0.7679], ["V", "1a", 0.5861, 0.4913, 0.2692], ["O", "1a", 0.0109, 0.4978, 0.7251], ["O", "1a", 0.0135, 0.911, 0.4967], ["O", "1a", 0.0862, 0.1641, 0.2063], ["O", "1a", 0.0871, 0.7135, 0.0332], ["O", "1a", 0.166, 0.1067, 0.7874], ["O", "1a", 0.4223, 0.5956, 0.4433], ["O", "1a", 0.523, 0.6169, 0.0643], ["O", "1a", 0.523, 0.2338, 0.25], ["O", "1a", 0.5633, 0.9733, 0.5354], ["O", "1a", 0.5668, 0.4042, 0.7547], ["O", "1a", 0.6655, -0.0041, 0.9816], ["O", "1a", 0.8719, 0.5117, 0.3106], ["H", "1a", 0.0373, 0.5794, 0.8374], ["H", "1a", 0.0469, 0.9996, 0.3866], ["H", "1a", 0.1147, 0.0334, 0.6757], ["H", "1a", 0.1188, 0.2533, 0.7661], ["H", "1a", 0.2513, 0.1968, 0.2172], ["H", "1a", 0.2521, 0.6789, 0.0523], ["H", "1a", 0.4992, 0.482, 0.6482], ["H", "1a", 0.4997, 0.8379, 0.5005], ["H", "1a", 0.538, 0.486, 0.8683], ["H", "1a", 0.541, 0.0693, 0.4269], ["H", "1a", 0.6115, 0.0846, 0.086], ["H", "1a", 0.6153, 0.8529, 0.0143], ["H", "1a", 0.8461, 0.9268, 0.5139], ["H", "1a", 0.8467, 0.4645, 0.73], ["H", "1a", 1.0018, 0.2916, 0.2442], ["H", "1a", 1.0032, 0.6399, 0.1337]], "relaxed_in": "r²SCAN+rVV10", "starting_structure": "a calculated one from the Materials Project"}, "values": {"net_doping_per_cm3": [1e+18, 1e+19, 1e+20, 1e+21], "seebeck_coefficient_microvolt_per_K": {"300 K": [788, 590, 392, 196], "600 K": [841, 643, 444, 245], "900 K": [856, 657, 459, 258]}, "seebeck_coefficient_with_scattering_by_density_of_states_microvolt_per_K": {"300 K": [752, 554, 356, 166], "600 K": [832, 633, 435, 238], "900 K": [854, 655, 457, 257]}, "seebeck_coefficient_by_axis_microvolt_per_K": {"best conducting": {"300 K": [784, 586, 387, 191], "600 K": [834, 636, 438, 238], "900 K": [849, 650, 452, 251]}, "second": {"300 K": [788, 590, 392, 199], "600 K": [860, 661, 463, 266], "900 K": [874, 676, 477, 278]}, "third": {"300 K": [817, 618, 420, 218], "600 K": [838, 640, 441, 239], "900 K": [848, 649, 451, 249]}}, "conductivity_over_relaxation_time_1e18_per_ohm_m_s": {"300 K": [0.0011, 0.011, 0.11, 0.99], "600 K": [0.00063, 0.0063, 0.062, 0.59], "900 K": [0.00045, 0.0044, 0.044, 0.42]}, "conductivity_over_relaxation_time_by_axis_1e18_per_ohm_m_s": {"best conducting": {"300 K": [0.0023, 0.023, 0.23, 2.0], "600 K": [0.0012, 0.012, 0.12, 1.1], "900 K": [0.00084, 0.0084, 0.083, 0.79]}, "second": {"300 K": [0.00078, 0.0078, 0.077, 0.67], "600 K": [0.00047, 0.0047, 0.046, 0.44], "900 K": [0.00036, 0.0036, 0.036, 0.35]}, "third": {"300 K": [0.00033, 0.0033, 0.033, 0.31], "600 K": [0.0002, 0.002, 0.019, 0.18], "900 K": [0.00013, 0.0013, 0.013, 0.13]}}, "fermi_level_below_the_valence_band_top_eV": {"300 K": [-0.2, -0.14, -0.08, -0.01], "600 K": [-0.44, -0.32, -0.2, -0.08], "900 K": [-0.69, -0.51, -0.33, -0.15]}, "conductivity_mass_in_electron_masses": {"300 K": [25, 25, 25, 28], "600 K": [45, 45, 45, 48], "900 K": [63, 63, 64, 67]}, "seebeck_mass_in_electron_masses": {"300 K": [9.8, 9.8, 9.7, 9.3], "600 K": [7.4, 7.4, 7.3, 7.0], "900 K": [5.5, 5.5, 5.5, 5.2]}, "highest_power_factor_over_relaxation_time_1e10_W_per_m_K2_s": {"300 K": 3.8, "600 K": 3.5, "900 K": 2.8}, "doping_at_that_power_factor_per_cm3": {"300 K": 1e+21, "600 K": 1e+21, "900 K": 1e+21}, "seebeck_coefficient_at_that_power_factor_microvolt_per_K": {"300 K": 196, "600 K": 245, "900 K": 258}, "gap_of_these_bands_eV": 4.51}, "ground_state": {"method": "r²SCAN+rVV10", "program": "dft", "energy_above_hull_meV_per_atom": 0, "magnetic_order": "none"}, "notes_on_the_results": {"notes": ["The holes are so heavy that they may hop rather than move in bands, which the calculation assumes.", "The bands have a gap of 4.51 eV, against a gap of 4.51 eV without spin–orbit coupling.", "Within 0.3 eV of their top, the valence bands have maxima at the zone-boundary point k = (0.5, 0.5, 0) (one valley), at the zone-boundary point k = (0.5, 0, 0) (one valley, 0.06 eV lower) and at the zone-boundary point k = (0, 0.5, 0) (one valley, 0.11 eV lower). Here k is in the reciprocal axes of the conventional cell. Valleys with a barrier of under 15 meV between them count as one.", "The highest power factor is sought among the dopings of 10¹⁷ to 10²¹ per cm³ that give the coefficient the carriers' own sign, and leave the Fermi level within 0.5 eV of the gap. At 300, 600 and 900 K it is still rising at one of those limits."]}, "run_times": {"this_property": ["r²SCAN single point, 2 runs (32 atoms): 8 s (36 k-points) and 16 s (144 k-points) on 16 vCPUs (AMD EPYC).", "r²SCAN single point with band energies, 2 runs (32 atoms, 36 k-points): 16 s (bands at 129 k-points) and 20 s (bands at 68 k-points) on 16 vCPUs.", "r²SCAN+SOC single point with band energies, 2 runs (32 atoms, 36 k-points): 33 s (bands at 40 k-points) and 52 s (bands at 74 k-points) on 16 vCPUs (Intel Xeon).", "BoltzTraP2, band interpolation and Boltzmann transport (32 atoms, 22 bands, 74 irreducible k-points): 5 s on 4 vCPUs (AMD EPYC).", "BoltzTraP2, band interpolation and search for valleys (32 atoms, 22 bands, 74 irreducible k-points): 2 s on 4 vCPUs (AMD EPYC).", "Together these used 39 vCPU-minutes."]}}